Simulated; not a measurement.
{"formula": "IrAs3", "space_group": "Im-3", "property": "point defect", "of": {"defect": "P on As's site"}, "method": {"name": "HSE06 supercell at one k-point, with the atoms held where r²SCAN left them after a search in PBEsol, and corrected for its size", "program": "VASP 6.6.1, with our DFT code for the band gap and the permittivities, and pydefect 0.10.1 for the correction", "known_error": "This sort of defect wasn't checked systematically, but donors' levels deeper than 0.1 eV were 0.3 eV from measured ones on average, and anion vacancies' 0.5 eV."}, "notes": ["Charges from +2 to −2 were calculated, in a supercell of 64 atoms whose images lie 12.0 Å apart. There, at one mean-value k-point, away from Γ, VASP relaxed 15 defect structures with PBEsol, and then, with r²SCAN, the best at each charge that the defect held. A relaxation stops, often at its first step in the second functional, once it is predicted to gain under 4 meV more in the first or 8 meV in the second, and that gain is counted. One that runs out of steps may have up to 50 meV left. The size correction (after Kumagai and Oba) uses a static permittivity of 18.9, from our DFT code's perturbation theory with r²SCAN. That functional gives this crystal a direct gap of only 0.39 eV, so the permittivity is a rough one, from a coarse k-mesh that avoids the points of high symmetry.", "An electron that might trap itself beside it wasn't sought. Only the nearest neighbours are listed, so longer bonds may be left out."], "caution": "The crystal's structure or ground state is in some doubt; see the notes after the results.", "values": {"host_band_gap_eV": 0.75, "stable_charges": [0], "transition_levels": []}, "structure": {"cell": {"a": 8.514}, "sites": [["Ir", "8c", 0.25, 0.25, 0.25], ["As", "24g", 0, 0.1451, 0.3479]], "relaxed_in": "r²SCAN", "starting_structure": "a measured one from the Crystallography Open Database"}, "ground_state": {"method": "r²SCAN", "program": "our DFT code", "energy_above_hull_meV_per_atom": 0, "magnetic_order": "none"}, "notes_on_the_results": {"notes": ["VASP then ran HSE06 on one of the defect's structures and on the perfect cell, with the atoms held. Those are the states that were stable in r²SCAN or might become so, and the hybrid hasn't tested any other charge. The valence-band top is the perfect cell's highest level, moved by r²SCAN's step from its k-point to the true top, and the gap of 0.8 eV is HSE06's by our DFT code. These values leave out spin–orbit coupling, which widens the ground state's gap by 0.03 eV.", "The defect is neutral at every Fermi level, with no level found in the gap. No positive state was found to be stable in the gap. No negative state was found to be stable in the gap.", "Counting from the valence-band top, the study from r²SCAN's energies, in the same gap, has no level in the gap.", "At a charge of 0, it has 2 Ir at 2.37 Å and 2 As at 2.41 to 2.54 Å, where As had 2 Ir at 2.45 Å and 2 As at 2.47 to 2.59 Å.", "The remaining notes are on the crystal's structure and ground state.", "In r²SCAN, a gap as narrow as this crystal's is often half the real one, or less."]}, "run_times": {"this_property": ["Our DFT code, r²SCAN single point (16 atoms, 3×3×3 k-mesh): 6 s on 4 vCPUs (AMD EPYC).", "Our DFT code, HSE06 single point (16 atoms, 4×4×4 k-mesh): 39 s on 16 vCPUs (AMD EPYC).", "Our DFT code, r²SCAN single point with band energies (16 atoms, 4×4×4 k-mesh, bands at 4 k-points): 13 s on 4 vCPUs (AMD EPYC).", "Our DFT code, r²SCAN DFPT permittivity and Born charges with their ground state (16 atoms, 3×3×3 k-mesh): 4.1 min on 16 vCPUs (AMD EPYC).", "Our DFT code, r²SCAN DFPT Γ-point phonons with their ground state (16 atoms, 3×3×3 k-mesh): 8.6 min on 16 vCPUs (AMD EPYC).", "pydefect, finite-size charge corrections, 12 runs: 2 s each on 4 vCPUs (Intel Xeon), summing to 24 s.", "Its runs, timed or not, include those on the perfect crystal, and the semilocal search for the defect's structures."]}}